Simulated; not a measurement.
{"formula": "AgGa3Al6", "space_group": "Cmc2_1", "property": "Bader charges", "method": {"name": "r²SCAN, with Bader's analysis of the density", "program": "our DFT code", "known_error": "In our tests on over 100 crystals, our DFT code's and VASP's mean charges of an element differed by 0.01 e in the median, and by about 0.3 e at most, in perchlorates, where our DFT code's match a calculation with all the electrons."}, "notes": ["Sites are numbered by element in the order of the structure's list, and are given only where an element's atoms differ by 0.05 e or more.", "A Bader charge is not an oxidation state: in a salt it's usually smaller, and in an alloy it also counts how the atoms share the space.", "Our own script averages the atoms' charges, and gives any maximum of the density on a bond between two like atoms of a non-metal or metalloid to those atoms.", "Electrons between the atoms, as in an electride, count as an atom's unless the density has a maximum there."], "values": {"mean_charges_e": {"Ag": -1.15, "Ga": -0.79, "Al": 0.59}, "charges_of_unlike_sites_e": {"Ga1": -0.54, "Ga2": -0.92, "Al1": 0.65, "Al2": 0.39, "Al3": 0.57, "Al4": 0.67}, "mean_basin_volumes_Å3": {"Ag": 24.4, "Ga": 22.0, "Al": 14.3}}, "structure": {"cell": {"a": 7.715, "b": 13.362, "c": 6.841}, "sites": [["Ag", "4a", 0, 0.1704, 0], ["Ga", "4a", 0, 0.4443, 0.278], ["Ga", "8b", 0.246, 0.0879, 0.497], ["Al", "4a", 0, 0.0021, 0.7294], ["Al", "4a", 0, 0.2137, 0.6271], ["Al", "8b", 0.1854, 0.2677, 0.3028], ["Al", "8b", 0.1852, 0.4018, 0.62]], "relaxed_in": "r²SCAN", "starting_structure": "a calculated one from the Alexandria database"}, "ground_state": {"method": "r²SCAN", "program": "our DFT code", "energy_above_hull_meV_per_atom": 117, "magnetic_order": "none"}, "run_times": {"this_property": ["Our DFT code, r²SCAN single point with Bader charges (20 atoms, 256 k-points): 23 s on 16 vCPUs (AMD EPYC)."]}}